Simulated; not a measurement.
{"formula": "La2Co2GaC", "space_group": "Immm", "property": "relaxed structure and formation energy", "method": {"name": "r²SCAN", "program": "dft", "known_error": "On magnetic metals in our tests, it missed measured formation enthalpies by 0.08 eV per atom and volumes by 2% on average. Its competing phases and elements may have used any of our builds. Put on one zero, their energies agreed within 0.13 meV per atom in nine of ten, but about one magnetic run in fifty ended in another state."}, "notes": ["A learned potential took the relaxation's first steps, and DFT finished it. No distortion of lower symmetry was looked for, except any that an order of spins or orbitals brings, so the crystal may be unstable against one.", "The hull is built from a list of measured and predicted phases of these elements, in the same method. Most of those were relaxed by a learned potential and then loosely by DFT, which in a few left the potential's cell as it was.", "In our tests the cohesive energies of 22 transition metals missed by 0.4 eV per atom on average, and a compound carries its elements' errors in proportion.", "The states at the Fermi level are averaged over about 0.1 eV.", "Our list of phases has no other structure of this formula, so none was compared.", "r²SCAN puts the magnetic metals Cr, Fe and Co too low in energy beside many of their compounds, so one that has been made can seem unstable, most of all where that element is among its competing phases. In our tests, the formation energies of CoSb, Co₂P, Zr₂Co, HfCo₂, FeGe, FeSi and Cr₃Si lay about 0.1 to 0.2 eV per atom above measured ones, but those of Pt's alloys with Cr or Fe (CrPt₃, FePt, FePt₃ and Fe₃Pt) lay about as far below."], "caution": "Some of these results are doubtful; see the notes after them.", "values": {"formation_energy_eV_per_atom": -0.348, "energy_above_hull_meV_per_atom": 0, "cohesive_energy_eV_per_atom": 4.98, "band_gap_eV": 0.0, "states_at_fermi_level_per_eV_per_atom": 0.54, "unenhanced_sommerfeld_coefficient_mJ_per_K2_per_mol_of_atoms": 1.28, "density_g_per_cm3": 6.99, "volume_Å3_per_atom": 18.91, "magnetic_order": "antiferromagnetic", "kind_of_order_is_decided_in_this_method": true, "net_moment_μB_per_formula_unit": 0.0, "dimensions_of_bonding": 3, "is_polar": false, "nearest_neighbours_Å": {"Co–C": 1.77, "Co–Ga": 2.44, "La–C": 2.71}, "neighbours": {"La": "2 C at 2.71 Å (102° apart), 6 Co (2 at 3.05 and 4 at 3.24 Å), 5 La (1 at 3.41 and 4 at 3.82 Å) and 4 Ga (2 at 3.45 and 2 at 3.49 Å)", "Co": "1 C at 1.77 Å, 2 Ga at 2.44 Å, 1 Co at 2.47 Å and 6 La (2 at 3.05 and 4 at 3.24 Å)", "Ga": "4 Co at 2.44 Å and 8 La (4 at 3.45 and 4 at 3.49 Å)", "C": "2 Co at 1.77 Å (180° apart) and 4 La at 2.71 Å [CCo₂La₄ octahedron, angles 78 to 102°]"}, "lowest_mixture_of_other_formulas": [{"formula": "LaCoC2", "space_group": "Cc", "share_of_atoms": 0.333, "formation_energy_eV_per_atom": -0.307, "structure_is_from": "the Materials Project"}, {"formula": "LaCo13", "space_group": "Fm-3c", "share_of_atoms": 0.269, "formation_energy_eV_per_atom": -0.012, "structure_is_from": "the Materials Project"}, {"formula": "La5Ga3", "space_group": "P4/ncc", "share_of_atoms": 0.256, "formation_energy_eV_per_atom": -0.557, "structure_is_from": "the Materials Project"}, {"formula": "LaGa", "space_group": "Cmcm", "share_of_atoms": 0.141, "formation_energy_eV_per_atom": -0.69, "structure_is_from": "the Materials Project"}], "energy_above_that_mixture_meV_per_atom": -3}, "structure": {"cell": {"a": 4.203, "b": 6.006, "c": 8.989}, "sites": [["La", "4i", 0, 0, 0.31], ["Co", "4g", 0, 0.2053, 0], ["Ga", "2b", 0, 0.5, 0.5], ["C", "2d", 0.5, 0, 0.5]], "relaxed_in": "r²SCAN", "before_relaxation": {"source": "a calculated one, made by putting other elements into a structure from the Materials Project or the Crystallography Open Database and relaxing it with the learned potential PET-OMat", "space_group": "Immm", "cell": {"a": 4.226, "b": 6.093, "c": 8.825}, "sites": [["La", "4i", 0, 0, 0.3096], ["Co", "4g", 0, 0.2083, 0], ["Ga", "2b", 0, 0.5, 0.5], ["C", "2d", 0.5, 0, 0.5]]}}, "notes_on_the_results": {"notes": ["The formation energy is relative to double hcp La, ferromagnetic fcc Co (lower in r²SCAN than its usual form), α-Ga and graphite.", "The relaxed crystal is itself among the listed phases, one built by analogy with a form of Pr₂Co₂SiC.", "DFT often gives a metal weak moments that the real one lacks, so this one's may not be real."]}, "run_times": {"relaxation_and_ground_state": ["The learned potential PET-OMat, first guess at the structure, which DFT may not use (6 atoms): 7 s on 4 vCPUs (Intel Xeon).", "r²SCAN single point, 7 runs (6 atoms): from 11 s (576 k-points, light settings) to 39 s (576 k-points, spin-polarised, light settings) on 4 vCPUs (AMD EPYC), summing to 2.0 min.", "r²SCAN single point, 9 runs (12 atoms, spin-polarised): from 9 s (270 k-points, light settings) to 26 s (384 k-points) on 16 vCPUs (AMD EPYC), summing to 2.6 min.", "r²SCAN relaxation, 2 runs (6 atoms, 360 k-points, 5 steps): 18 to 28 s each on 4 vCPUs (AMD EPYC).", "r²SCAN relaxation (12 atoms, 175 k-points, spin-polarised, 6 steps): 27 s on 16 vCPUs (AMD EPYC).", "r²SCAN single point with band energies (12 atoms, 384 k-points, bands at 294 k-points, spin-polarised): 59 s on 16 vCPUs (AMD EPYC).", "Together these used 77 vCPU-minutes."]}}